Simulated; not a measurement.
{"formula": "Na3AmBr6", "space_group": "R3", "property": "electric field gradients and quadrupole couplings", "method": {"name": "r²SCAN+rVV10", "program": "dft", "known_error": "In our tests on 74 crystals, none a known magnet or with a U, 83 quadrupole couplings lay typically 10% from the measured ones, but small ones can be far off, and in four salts with nearly degenerate d orbitals Fe's Mössbauer splittings were mostly 1.6 to 3 times too large."}, "notes": ["The gradients are for atoms at rest. Vzz is the tensor's principal value of largest size. A coupling is the size of eQVzz/h, for the isotope's tabulated quadrupole moment Q (Stone, IAEA, INDC(NDS)-0833, 2021). A site's number counts its element's sites in the structure's order.", "Spin–orbit coupling is left out, which can move the gradients at and beside Am. In our tests it moved some heavy elements' by next to nothing, and Bi's in Bi₂Se₃ by over half.", "The remaining notes are on the crystal's structure and ground state.", "Nearly all the compounds of Am from which the hull is built are copies of like elements' compounds, so a missing competing phase is likelier than usual.", "A partly filled 5f shell has several states in r²SCAN, and a calculation can end in one that is up to 0.1 eV per atom above the lowest, with another gap and another ranking of the magnetic orders. In our tests against measurement, r²SCAN bound trivalent americium too weakly, by about 0.8 eV for each Am atom, and tetravalent by 0.4. So it can make americium divalent where it really isn't.", "The ground state's moments on americium are the spins alone, without the orbital moments that spin–orbit coupling brings. In trivalent americium, the usual kind, the orbital moment cancels the spin, so americium may really have no moment.", "r²SCAN puts the filled 5f levels of americium too high and the empty ones too low, so the real gap may be much wider than r²SCAN's, as it was by 1.5 to 2 eV in our tests of three dioxides.", "The ground state's two gaps alone don't show whether spin–orbit coupling has inverted the bands.", "With spin–orbit coupling a gap in r²SCAN+rVV10 is usually too narrow, unless the bands are inverted, so it needn't be nearer the real one than the gap without.", "r²SCAN+rVV10 can choose the wrong magnetic order, or give one to a crystal that really has none."], "caution": "Some of these results are doubtful; see the notes after them.", "values": {"sites": {"Na1": {"Vzz_1e21_V_per_m2": -0.068, "asymmetry": 0.9, "isotope": "23Na", "quadrupole_coupling_size_MHz": 0.171, "highest_NQR_line_MHz": 0.097}, "Na2": {"Vzz_1e21_V_per_m2": 0.082, "asymmetry": 0.47, "isotope": "23Na", "quadrupole_coupling_size_MHz": 0.206, "highest_NQR_line_MHz": 0.107}, "Na3": {"Vzz_1e21_V_per_m2": 0.137, "asymmetry": 0.28, "isotope": "23Na", "quadrupole_coupling_size_MHz": 0.344, "highest_NQR_line_MHz": 0.174}, "Am": {"Vzz_1e21_V_per_m2": null}, "Br1": {"Vzz_1e21_V_per_m2": 8.41, "asymmetry": 0.71, "Vzz_axis": "towards a neighbouring Am", "isotope": "79Br", "quadrupole_coupling_size_MHz": 62.8, "highest_NQR_line_MHz": 33.9}, "Br2": {"Vzz_1e21_V_per_m2": 8.46, "asymmetry": 0.76, "isotope": "79Br", "quadrupole_coupling_size_MHz": 63.1, "highest_NQR_line_MHz": 34.5}}}, "structure": {"cell": {"a": 7.292, "c": 19.988}, "sites": [["Na", "3a", 0, 0, 0], ["Na", "3a", 0, 0, 0.1936], ["Na", "3a", 0, 0, 0.494], ["Am", "3a", 0, 0, 0.6869], ["Br", "9b", 0.0274, 0.3451, 0.7628], ["Br", "9b", 0.0256, 0.6641, 0.2625]], "relaxed_in": "r²SCAN+rVV10", "starting_structure": "a guess, made by putting other elements into another crystal's structure, with its cell estimated from like compounds, by learned potentials and a fit to DFT's volumes"}, "ground_state": {"method": "r²SCAN+rVV10", "program": "dft", "energy_above_hull_meV_per_atom": 26, "magnetic_order": "ferromagnetic", "kind_of_order_is_decided_in_this_method": false}, "notes_on_the_results": {"notes": ["In 10²¹ V/m², Vzz comes out as +3.92 (asymmetry 0.34) at Am. That isn't given as a value, since the f shell may be partly filled, and this calculation can't be relied on for which of its orbitals are filled.", "By Löwdin's projections, Br1's p orbital along the axis of Vzz holds 1.79 electrons, and the two across it 1.87 each on average; Br2's p orbital along the axis of Vzz holds 1.78 electrons, and the two across it 1.88 each on average. These counts move charge from anions to cations, so they compare only between sites with like neighbours, and to about 0.03 electron. In our tests an imbalance of under 0.2 electron followed the gradient poorly.", "The gradients are those of the magnetic state, whose order, uneven filling of the orbitals or slight distortion can give a site a gradient or an asymmetry that the structure's symmetry forbids. Where it makes a site's atoms differ, the largest is given. Vzz runs from +7.72 to +8.41 at Br1 and from +6.91 to +8.46 at Br2. An NQR line leaves out the hyperfine field of that order, which would split it.", "Where the asymmetry is near 1, Vzz's sign and axis say little.", "The remaining notes are on the crystal's structure and ground state.", "The magnetic order is undecided, since the lowest states are too close to rank with confidence. The spins lie 7.2 Å or more apart and hardly couple, so they would be paramagnetic at all but the lowest temperatures.", "A distortion to a lower symmetry strains the crystal by up to 1.4% and shifts atoms by up to 0.05 Å, which is averaged out in the structure that is given."]}, "run_times": {"this_property": ["r²SCAN+rVV10 single point with electric field gradients (10 atoms, 5×5×5 k-mesh, spin-polarised): 2.1 min on 16 vCPUs (Intel Xeon).", "r²SCAN+rVV10 single point (10 atoms, 5×5×5 k-mesh, spin-polarised): 2.9 min on 16 vCPUs (Intel Xeon).", "Together these used 80 vCPU-minutes."]}}